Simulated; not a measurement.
{"formula": "C13H14FIN2", "space_group": "P-1", "property": "band gap", "method": {"name": "HSE06, without phonons or spin–orbit coupling, but for the values that name the coupling", "program": "dft", "known_error": "In our tests on crystals of molecules or rare-gas atoms, HSE06's gap was 2 to 4.6 eV narrower than our G₀W₀'s and 3.8 narrower than one measured band gap, though 0.3 above one edge of absorption."}, "notes": ["HSE06's band edges were sought on its k-mesh, at points where the ground state's bands lie at or near their edges, and where its own levels pointed to a narrower gap. So a place that symmetry doesn't fix is usually taken from those bands, and is only rough.", "The change that spin–orbit coupling makes to the gap is from HSE06 made self-consistent with it.", "Coordinates of k are in the reciprocal axes of the conventional cell."], "values": {"band_gap_eV": 4.16, "gap_type": "indirect", "valence_top_at": "zone-boundary point k = (0.5, 0, 0)", "conduction_bottom_at": "near k = (−0.1, 0.21, 0.39)", "least_direct_gap_eV": 4.19, "least_direct_gap_at": "near k = (0.43, 0.21, 0.3)", "band_gap_with_spin_orbit_eV": 4.16, "least_direct_gap_with_spin_orbit_eV": 4.19}, "structure": {"cell": {"a": 7.305, "b": 9.159, "c": 9.814, "alpha": 75.15, "beta": 85.22, "gamma": 79.27}, "sites": [["C", "2i", 0.0076, 0.1243, 0.3031], ["C", "2i", 0.0396, 0.1782, 0.9062], ["C", "2i", 0.0263, 0.696, 0.3802], ["C", "2i", 0.043, 0.603, 0.7888], ["C", "2i", 0.0811, 0.2559, 0.2285], ["C", "2i", 0.1392, 0.775, 0.1427], ["C", "2i", 0.1553, 0.2571, 0.666], ["C", "2i", 0.1885, 0.195, 0.8087], ["C", "2i", 0.1761, 0.7117, 0.2834], ["C", "2i", 0.1758, 0.8599, 0.6474], ["C", "2i", 0.2243, 0.6016, 0.736], ["C", "2i", 0.3333, 0.3857, 0.1094], ["C", "2i", 0.384, 0.1007, 0.2035], ["H", "2i", -0.0013, 0.4956, 0.8416], ["H", "2i", 0.0604, 0.1301, 1.0178], ["H", "2i", 0.0525, 0.6469, 0.491], ["H", "2i", 0.0917, 0.011, 0.3232], ["H", "2i", 0.2319, 0.9609, 0.5889], ["H", "2i", 0.2457, 0.4585, 0.0245], ["H", "2i", 0.3299, 0.1594, 0.845], ["H", "2i", 0.3183, 0.6762, 0.3174], ["H", "2i", 0.3198, 0.493, 0.7496], ["H", "2i", 0.3371, 0.0192, 0.1551], ["H", "2i", 0.3437, 0.4517, 0.1863], ["H", "2i", 0.3948, 0.0491, 0.3168], ["H", "2i", 0.4719, 0.3543, 0.065], ["H", "2i", 0.5221, 0.1185, 0.1602], ["N", "2i", 0.2588, 0.2469, 0.175], ["N", "2i", 0.294, 0.7263, 0.6659], ["I", "2i", 0.3823, 0.277, 0.5177], ["F", "2i", 0.2851, 0.7919, 0.0483]], "relaxed_in": "r²SCAN+rVV10", "starting_structure": "a measured one from the Crystallography Open Database"}, "ground_state": {"method": "r²SCAN+rVV10", "program": "dft", "energy_above_hull_meV_per_atom": 258, "band_gap_eV": 3.33, "band_gap_with_spin_orbit_eV": 3.33, "magnetic_order": "none"}, "run_times": {"this_property": ["HSE06 single point with band energies (62 atoms, 12 k-points, bands at 9 k-points): 48 s on 32 vCPUs (Intel Xeon).", "HSE06 single point with band energies (62 atoms, 8 k-points, bands at 3 k-points): 37 s on 16 vCPUs (Intel Xeon).", "HSE06+SOC single point with band energies (62 atoms, 8 k-points, bands at 3 k-points): 3.2 min on 32 vCPUs (Intel Xeon).", "Together these used 2.3 vCPU-hours."]}}